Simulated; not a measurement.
{"formula": "Sc2MgZn3", "space_group": "P-3m1", "property": "optical response and colour of a metal", "method": {"name": "r²SCAN", "program": "dft", "known_error": "In our tests on 21 metals, its reflectance near 633 nm missed the measured one by 4 percentage points in the median, but by 19 to 28 in copper, TiN and AuAl₂, and in an earlier test by 38 in VN."}, "notes": ["The spectrum is that of independent particles, without local fields or spin–orbit coupling. The free electrons' damping isn't calculated, but taken as 0.1 eV. The transitions between bands are smeared by 0.1 eV, and their lifetimes, which would smooth peaks and dips, are left out.", "A reflectance is a flat surface's at normal incidence, and the colour is that of its mirror reflection in daylight. They and ε are means over polarisations. The film is free-standing and has that mean ε, and the sunlight is AM1.5G. The sphere is far smaller than the wavelength, and a value for a range is a mean over photon energy. The dip is the lowest clear local minimum from 390 to 750 nm, and its place is only rough.", "The lowest plasmon is taken as the first energy at which ε₁ rises through zero with an ε₂ under 2, or under 5 if that zero is sharp. The strongest peak of energy loss can lie far higher. Over 8 eV ε₁ often grazes zero, so the plasmon can be many eV wide, and another zero could have counted. Its energy hasn't been tested against measurement."], "structure": {"cell": {"a": 4.649, "c": 5.731}, "sites": [["Sc", "2d", "1/3", "2/3", 0.3147], ["Mg", "1a", 0, 0, 0], ["Zn", "1b", 0, 0, 0.5], ["Zn", "2d", "1/3", "2/3", 0.8184]], "relaxed_in": "r²SCAN", "starting_structure": "a guess, made by putting other elements into another crystal's structure, and relaxing or resizing it with learned potentials"}, "values": {"unscreened_plasma_energy_of_free_electrons_eV": 4.77, "least_unscreened_plasma_energy_over_polarisations_eV": 4.61, "polarisation_of_plasmon_and_onset": "none, as they are those of the mean ε", "lowest_plasmon_eV": 13.59, "interband_onset_eV": null, "reflectance_percent": {"450 nm": 46, "550 nm": 46, "633 nm": 47, "650 nm": 47}, "permittivity_at_633_nm": {"ε1": 0.46, "ε2": 14}, "dip_in_reflectance": {"wavelength_nm": 460, "reflectance_percent": 45}, "interband_ε2": {"0.5 eV": 46, "0.75 eV": 35, "1 eV": 25, "1.25 eV": 17, "1.5 eV": 15, "2 eV": 13, "3 eV": 14, "5 eV": 8.5}, "colour_CIELAB": {"L*": 74, "a*": 0, "b*": 0, "C*": 0}, "sunlight_absorbed_by_an_opaque_piece_percent": 43, "daylight_through_a_10_nm_film_percent": 31, "width_of_hyperbolic_range_eV": 0.0, "absorption_of_a_small_sphere_in_water_um2_per_um3": {"400 to 700 nm": 17, "700 to 1350 nm": 7.8}, "mean_interband_ε2_from_800_to_2500_nm": 27}, "ground_state": {"method": "r²SCAN", "program": "dft", "energy_above_hull_meV_per_atom": 8, "magnetic_order": "none"}, "notes_on_the_results": {"notes": ["The free electrons' plasma energy is 4.77 eV (4.6 across c and 5.1 along c). The mean ε₁ first rises through zero at 1.89 eV, but with an ε₂ of 13 that is too damped to count as a plasmon. The lowest zero that is sharp, or has little loss, is the plasmon at 13.59 eV.", "The mean ε₂ of the transitions between bands is already over 1 at 0.3 eV, the lowest energy that is looked at, so no onset is given. A clear window, in which it stays under 1 just above the plasmon, is looked for only where the plasmon lies under 5 eV.", "At 633 nm, by axis, ε is 1.6 + 14i across c and −1.9 + 13i along c. Depending on the polarisation, it reflects 46% across c and 49% along c, a contrast of 3 points.", "The absorption of a small sphere of it in water has no strong, clear peak between 0.5 and 5 eV, but rises to 63 μm² per μm³ by 5 eV. The sphere's plasmon needs ε₁ near −3.5 and a small ε₂.", "From 2.25 eV to 2.60 eV, ε₁ is negative for one polarisation and positive for another, and that is the widest of several such stretches. But to count as hyperbolic it has to be larger in size than ε₂ in both, and no such range is 0.05 eV wide. Within that stretch it comes nearest at 2.44 eV, where ε is 2.1 + 15i across c and −1.7 + 12i along c."]}, "run_times": {"this_property": ["r²SCAN single point with independent-particle optics (6 atoms, 800 k-points, 43 empty bands): 11 min on 4 vCPUs (AMD EPYC)."]}}